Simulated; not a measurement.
{"formula": "Sc3MgCo8", "space_group": "R3m", "property": "relaxed structure and formation energy", "method": {"name": "r²SCAN", "program": "dft", "known_error": "On magnetic metals in our tests, it missed measured formation enthalpies by 0.08 eV per atom and volumes by 2% on average. Its competing phases and elements may have used any of our builds. Put on one zero, their energies agreed within 0.13 meV per atom in nine of ten, but about one magnetic run in fifty ended in another state."}, "notes": ["A learned potential took the relaxation's first steps, and DFT finished it. No distortion of lower symmetry was looked for, except any that an order of spins or orbitals brings, so the crystal may be unstable against one.", "The hull is built from a list of measured and predicted phases of these elements, in the same method. Most of those were relaxed by a learned potential and then loosely by DFT, which in a few left the potential's cell as it was.", "In our tests the cohesive energies of 22 transition metals missed by 0.4 eV per atom on average, and a compound carries its elements' errors in proportion.", "The states at the Fermi level are averaged over about 0.1 eV.", "A label such as Sc1 counts that element's sites, in the structure's order.", "The formation energy is relative to hcp Sc (ferromagnetic in r²SCAN, unlike the real metal; the moments lower that metal by about 40 meV per Sc atom), hcp Mg and ferromagnetic fcc Co (lower in r²SCAN than its usual form).", "Our list of phases has no other structure of this formula, so none was compared.", "r²SCAN puts the magnetic metals Cr, Fe and Co too low in energy beside many of their compounds, so one that has been made can seem unstable, most of all where that element is among its competing phases. In our tests, the formation energies of CoSb, Co₂P, Zr₂Co, HfCo₂, FeGe, FeSi and Cr₃Si lay about 0.1 to 0.2 eV per atom above measured ones, but those of Pt's alloys with Cr or Fe (CrPt₃, FePt, FePt₃ and Fe₃Pt) lay about as far below.", "r²SCAN can give a metal moments that are too large, or that the real one lacks, and can choose the wrong order."], "values": {"formation_energy_eV_per_atom": -0.217, "energy_above_hull_meV_per_atom": 0, "cohesive_energy_eV_per_atom": 4.52, "band_gap_eV": 0.0, "states_at_fermi_level_per_eV_per_atom": 1.07, "unenhanced_sommerfeld_coefficient_mJ_per_K2_per_mol_of_atoms": 2.51, "density_g_per_cm3": 6.42, "volume_Å3_per_atom": 13.59, "magnetic_order": "ferromagnetic", "kind_of_order_is_decided_in_this_method": true, "net_moment_μB_per_formula_unit": 10.0, "dimensions_of_bonding": 3, "is_polar": true, "nearest_neighbours_Å": {"Co–Co": 2.41, "Sc–Co": 2.79, "Mg–Co": 2.82}, "neighbours": {"Sc1": "12 Co (3 at 2.79, 3 at 2.85 and 6 at 2.87 Å), 3 Mg at 2.96 Å and 1 Sc at 3.02 Å", "Sc2": "12 Co at 2.86 Å and 4 Sc (3 at 3.00 and 1 at 3.02 Å)", "Sc3": "12 Co (6 at 2.83, 3 at 2.87 and 3 at 2.91 Å), 1 Mg at 2.92 Å and 3 Sc at 3.00 Å", "Mg": "12 Co (3 at 2.82, 3 at 2.85 and 6 at 2.86 Å) and 4 Sc (1 at 2.92 and 3 at 2.96 Å)", "Co1": "6 Co (3 at 2.42 and 3 at 2.43 Å), 3 Mg at 2.85 Å and 3 Sc at 2.85 Å [icosahedron]", "Co2": "6 Co (3 at 2.43 and 3 at 2.44 Å) and 6 Sc (3 at 2.86 and 3 at 2.87 Å) [icosahedron]", "Co3": "6 Co (3 at 2.43 and 3 at 2.44 Å), 1 Mg at 2.82 Å and 5 Sc (2 at 2.86, 2 at 2.87 and 1 at 2.91 Å) [icosahedron]", "Co4": "6 Co at 2.41 to 2.47 Å, 4 Sc (1 at 2.79, 2 at 2.83 and 1 at 2.86 Å) and 2 Mg at 2.86 Å [icosahedron]"}, "lowest_mixture_of_other_formulas": [{"formula": "ScCo2", "space_group": "Fd-3m", "share_of_atoms": 0.5, "formation_energy_eV_per_atom": -0.275, "structure_is_from": "the Materials Project"}, {"formula": "ScMgCo4", "space_group": "F-43m", "share_of_atoms": 0.5, "formation_energy_eV_per_atom": -0.159, "structure_is_from": "OQMD"}], "energy_above_that_mixture_meV_per_atom": 0}, "structure": {"cell": {"a": 4.877, "c": 23.757}, "sites": [["Sc", "3a", 0, 0, 0], ["Sc", "3a", 0, 0, 0.1273], ["Sc", "3a", 0, 0, 0.5046], ["Mg", "3a", 0, 0, 0.6277], ["Co", "3a", 0, 0, 0.3138], ["Co", "3a", 0, 0, 0.8146], ["Co", "9b", 0.1669, 0.8331, 0.3973], ["Co", "9b", 0.1648, 0.8352, 0.8982]], "relaxed_in": "r²SCAN", "before_relaxation": {"source": "a calculated one from the Alexandria database", "space_group": "R3m", "cell": {"a": 4.868, "c": 23.85}, "sites": [["Sc", "3a", 0, 0, 0], ["Sc", "3a", 0, 0, 0.1266], ["Sc", "3a", 0, 0, 0.5045], ["Mg", "3a", 0, 0, 0.6277], ["Co", "3a", 0, 0, 0.3145], ["Co", "3a", 0, 0, 0.8145], ["Co", "9b", 0.1669, 0.8331, 0.3979], ["Co", "9b", 0.1668, 0.8332, 0.898]]}}, "notes_on_the_results": {"notes": ["The relaxed crystal is itself among the listed phases, one from Alexandria."]}, "run_times": {"relaxation_and_ground_state": ["The learned potential PET-OMat, first guess at the structure, which DFT may not use (12 atoms): 8 s on 4 vCPUs (Intel Xeon).", "r²SCAN single point, 2 runs (12 atoms, spin-polarised): 57 s (64 k-points) and 94 s (256 k-points, light settings) on 4 vCPUs (AMD EPYC).", "r²SCAN single point (12 atoms, 256 k-points, spin-polarised, light settings): 2.5 min on 16 vCPUs (AMD EPYC).", "r²SCAN relaxation, 7 runs (spin-polarised): from 22 s (12 atoms, 256 k-points, 7 steps) to 56 s (24 atoms, 128 k-points, 6 steps) on 16 vCPUs (AMD EPYC), summing to 4.4 min.", "r²SCAN single point, 8 runs (12 atoms, 256 k-points, light settings): from 24 s to 79 s (spin-polarised) on 4 vCPUs (AMD EPYC), summing to 6.0 min.", "r²SCAN single point, 17 runs (spin-polarised): from 14 s (24 atoms, 128 k-points, light settings) to 56 s (24 atoms, 289 k-points) on 16 vCPUs (AMD EPYC), summing to 8.3 min.", "r²SCAN single point with band energies (12 atoms, 784 k-points, bands at 154 k-points, spin-polarised): 52 s on 16 vCPUs (AMD EPYC).", "Together these used 4.9 vCPU-hours."]}}